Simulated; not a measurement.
{"formula": "CaHfRu6B4", "space_group": "Pmmm", "property": "orbital make-up of the electronic states", "method": {"name": "r²SCAN, with Löwdin's projections of the states", "program": "our DFT code", "known_error": "In our tests on 61 crystals, our DFT code and VASP agreed within 0.05 eV on a centre and 1 point on a share nine times in ten, but another choice of orbitals often changes a share by 10 to 60% of itself, and typically moves a centre by 0.1 eV, or by 0.3 for an early metal's d and 0.7 for a metal's p."}, "notes": ["Our DFT code projects the states on free atoms' orbitals, made orthogonal by Löwdin's method, and our own script averages over energy, so counts and shares are approximate.", "A shell's centre is the mean energy of the middle 80% of its filled states, over all its element's atoms, and its marks are the means around their 10% and 90% points. Its count includes its share of the bonds, so a formally empty shell has one too.", "Energies are from the Fermi level, and states are counted down to −12 eV, or −17 for Hf 5d and B 2p. A shell may have gaps between its marks, so its centre is a mean and needn't be a level. Weight in a distant band can pull a mark far out, and the centre too.", "Densities of states are of both spins, and are converged to about 5%, except beside narrow peaks and in dips. Those at the Fermi level are averaged over about 0.1 eV, so beside a steep edge they take in its tail.", "The rest of the states lies in shells that aren't named, such as most elements' outer s, or in no orbital, as between the atoms. Most metals' empty p shells aren't projected on, so their neighbours' counts and shares take in part of that weight.", "The empty d shell of Ca is projected on for the shares, and not for the counts.", "The d shell of Ca is wide enough to take in part of the neighbours' states, so its weight at the Fermi level can be too high.", "These states are calculated without spin–orbit coupling, which would split Hf 5d."], "values": {"filled_shells": {"Hf 5d": {"electrons_per_atom": 2.7, "centre_eV": -2.57, "lower_mark_eV": -5.5, "upper_mark_eV": -0.7}, "Ru 4d": {"electrons_per_atom": 7.3, "centre_eV": -2.76, "lower_mark_eV": -6.0, "upper_mark_eV": -0.6}, "B 2p": {"electrons_per_atom": 2.4, "centre_eV": -3.93, "lower_mark_eV": -6.1, "upper_mark_eV": -1.2}}, "states_at_the_fermi_level_per_eV_per_atom": 0.58, "mean_states_per_eV_per_atom_in_ranges_from_the_fermi_level": {"−1.5 to 0 eV": 0.94, "−0.3 to 0 eV": 0.62, "0 to 0.3 eV": 0.63, "0 to 1.5 eV": 0.37}, "shares_at_the_fermi_level_percent": {"Ru 4d": 83, "B 2p": 7, "Hf 5d": 5, "Ca 3d": 1, "the rest": 4}, "states_at_the_fermi_level_per_eV_per_atom_of_its_element": {"Ca 3d": 0.089, "Hf 5d": 0.33, "Ru 4d": 0.96, "B 2p": 0.12}}, "structure": {"cell": {"a": 2.975, "b": 5.509, "c": 9.392}, "sites": [["Ca", "1a", 0, 0, 0], ["Hf", "1g", 0, 0.5, 0.5], ["Ru", "1d", 0.5, 0, 0.5], ["Ru", "1f", 0.5, 0.5, 0], ["Ru", "4v", 0.5, 0.2635, 0.2652], ["B", "2q", 0, 0, 0.3286], ["B", "2r", 0, 0.5, 0.1648]], "relaxed_in": "r²SCAN", "starting_structure": "a calculated one, made by putting other elements into a structure from the Materials Project or the Crystallography Open Database and relaxing it with the learned potential PET-OMat"}, "ground_state": {"method": "r²SCAN", "program": "our DFT code", "energy_above_hull_meV_per_atom": 65, "magnetic_order": "none"}, "notes_on_the_results": {"notes": ["Within 1.5 eV of the Fermi level the density of states, per eV and atom and averaged over about 0.1 eV, is highest (1.22) at −1.30 eV. It stays above half of that from −1.93 to −0.12 eV, which reaches beyond those 1.5 eV. Within 1.5 eV of the Fermi level it is lowest (0.20) at +1.20 eV."]}, "run_times": {"this_property": ["Our DFT code, r²SCAN single point with density of states, 2 runs (12 atoms, 336 k-points, 1,848-point k-mesh for the density of states): 32 to 37 s each on 16 vCPUs (AMD EPYC).", "Of these, the runs added for the analysis of the shells (methods run: r²SCAN) used 9.9 vCPU-minutes.", "Of these, the runs added for the analysis of the Fermi level (methods run: r²SCAN) used 8.5 vCPU-minutes.", "A calculation may also rest on runs that weren't added for it."]}}